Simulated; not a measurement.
{"material": "amorphous SiO₂/largely crystalline HfO₂ with an oxide layer of Tc", "family": "dipole layers between amorphous silica and largely crystalline hafnia", "design": {"dopant": "Tc", "codopant": null, "share": 50}, "added_cations_1e14_per_cm2": {"Tc": 7.26}, "method": "Learned potentials made this structure. NEP89 quenched the two films, and PET-MAD relaxed them, and then, with every mass set to 25 u, melted the middle of the stack at 5000 K, held it at 3200 K for 4.5 ps, cooled it to 1400 K in 9 ps and then to 100 K, and relaxed it. r²SCAN at 500 eV (PAW, Γ point, dipole correction) then relaxed it for up to 12 steps, towards 0.12 eV/Å. Atoms tagged 0 stayed where the potentials put them, and those tagged 2 moved as one body. The undoped stacks' and crystalline oxides' values were calculated beforehand in the DFT code, with the same PAW files. A threshold shift is the vacuum step of a blank, which is the same stack with a layer of HfO₂, less this stack's. In trials with Tc alone, no chain of bonds joined the silica to the hafnia in 8 of 11 cells. The shift of such a cell is that of two separate faces with the oxide between them, and not of a bonded gate stack.", "check_against_measurements": "This method missed its check: for six elements, differences between mean shifts were 0.32 V off, where 0.25 was allowed and predicting no change gives 0.44. That supports a large change's direction, and not its size. The other quantities are unchecked. No measured shift was compared for Tc.", "limits": "There is no silicon channel, gate metal or fixed charge, and the layer was put at the interface by hand. The potentials have no explicit long-range electrostatics. PET-MAD's energies favour large dipoles more than r²SCAN's do, so it probably exaggerates differences between layers. The slab's free faces can set its gap. The melt's height is fixed by an assumed volume for each oxide, which the added thickness mostly repeats.", "note": "This is one small glass. Its step scatters from glass to glass by 0.6 to 1.2 V, depending on the layer, so only the mean of many is a prediction. A state's shares are as the DFT code divides it among the atoms, and another division would give other shares.", "zero_of_the_shifts": "The blank only adds HfO₂ to HfO₂, which should shift nothing, yet its vacuum step lies 0.26 ± 0.05 V from that of the stack with no layer, for an unknown cause. So the zero of these shifts is unsure by about that much, and those from the blank were mostly more negative than the measured ones.", "left_out_of_the_mean_because": "the gap was under 0.2 eV", "r2SCAN": {"vacuum_step_hafnia_less_silica_eV": -0.649, "slab_gap_eV": 0.031, "highest_filled_state_shares": {"O": 0.92, "Si": 0.0, "Hf": 0.03, "Tc": 0.04}, "lowest_empty_state_shares": {"O": 0.49, "Si": 0.02, "Hf": 0.0, "Tc": 0.49}, "threshold_shift_V": -0.871, "largest_force_left_eV_per_angstrom": 0.619, "dopants": {"Tc": {"effective_coordination_number": 4.05, "oxygen_bond_angstrom": 1.747, "share_of_its_oxygens_on_Si": 0.09, "share_of_its_oxygens_on_Hf": 0.47}}, "Si_O_Si_bridges": 46, "oxygens_on_one_Si": 4, "O_O_bonds": 0}, "structure_from_the_learned_potentials": {"cell_angstrom": [10.5, 10.5, 33.0], "elements": "O Si O Si O O O Si O O Si Si O O Si Si O Si O Si O O O O O O Si O O Si Si O Si O O O O O O O O O Si O Si Si Si Si O O O O O O O O Si Si O O O O Si Si O O Si O O O O Si O O Hf O Hf O O O O O O O Hf Hf O Hf O O O O O O O O O O O Hf O Hf O O O Hf Hf O Hf O Hf O O O O Hf O O O O O Hf Hf Hf O Hf O Hf O O O O O Hf Hf O Hf Hf Hf O Hf O Hf O O O O O Tc O O O O Tc O O O O Tc O O O O O Tc O O O O Tc O O O Tc Tc Tc O O O O", "tags": "100110101110011100010110001110011100100000011001011110001000101100111110121121111111111222122111222222212111222122212121222111112221211222211122111111111111111111111111111111111111", "positions_angstrom": [[8.57, 0.531, 13.016], [8.084, 5.656, 6.878], [2.458, 1.23, 8.075], [1.862, 0.936, 12.153], [4.02, 6.132, 10.211], [4.621, 7.228, 5.783], [2.491, 3.192, 10.083], [8.967, 0.831, 7.463], [3.866, 7.263, 12.544], [5.617, 8.218, 10.73], [3.08, 3.556, 11.536], [7.81, 8.662, 7.08], [7.625, 8.585, 8.713], [8.262, 6.83, 10.789], [3.029, 6.392, 11.486], [6.578, 9.173, 9.84], [8.011, 5.58, 8.507], [2.859, 3.557, 6.045], [8.404, 7.239, 6.551], [8.014, 6.856, 12.403], [5.014, 1.647, 7.521], [8.51, 8.327, 12.868], [3.474, 3.409, 16.458], [6.356, 9.006, 6.448], [0.539, 3.223, 8.243], [4.599, 8.04, 8.247], [5.926, 2.669, 11.489], [9.278, 4.461, 10.665], [6.434, 6.82, 12.777], [5.016, 5.669, 6.197], [3.93, 6.607, 8.673], [7.417, 9.963, 10.973], [1.222, 7.401, 9.477], [2.53, 4.974, 12.064], [9.648, 1.973, 6.514], [4.716, 5.544, 7.775], [1.331, 0.78, 10.612], [10.43, 6.488, 9.231], [6.643, 5.344, 6.113], [5.637, 10.237, 9.036], [2.336, 6.854, 8.431], [2.965, 3.714, 7.657], [6.07, 1.26, 8.668], [7.245, 3.412, 11.999], [5.33, 7.892, 12.299], [10.417, 3.417, 6.724], [4.815, 8.59, 6.717], [8.603, 9.745, 12.063], [9.85, 0.458, 8.757], [9.928, 9.682, 11.161], [9.607, 2.97, 12.979], [2.596, 2.354, 12.481], [1.732, 7.204, 11.002], [3.967, 4.629, 5.45], [7.546, 1.38, 8.021], [0.984, 8.976, 9.322], [9.732, 1.474, 13.694], [3.644, 0.997, 6.932], [3.87, 9.921, 6.502], [9.304, 4.615, 6.494], [4.684, 3.689, 11.576], [1.226, 3.705, 5.742], [9.026, 5.82, 9.77], [8.73, 4.052, 12.172], [8.76, 9.914, 6.675], [3.258, 1.998, 5.686], [0.247, 10.268, 9.917], [0.832, 2.756, 19.238], [6.049, 2.223, 9.946], [8.659, 5.483, 12.982], [3.081, 10.359, 12.427], [2.073, 2.758, 8.609], [4.133, 1.744, 21.705], [3.244, 9.069, 25.728], [2.562, 2.892, 20.201], [3.264, 0.94, 19.489], [1.492, 7.955, 26.013], [8.424, 7.657, 23.878], [1.731, 5.38, 23.577], [1.637, 2.29, 23.963], [10.322, 7.451, 22.423], [7.41, 5.857, 18.272], [4.985, 2.54, 23.859], [8.857, 5.042, 20.568], [1.984, 10.217, 20.347], [5.441, 1.345, 19.982], [6.856, 10.172, 16.398], [10.242, 0.042, 27.116], [8.491, 4.14, 27.542], [4.99, 4.139, 27.55], [2.551, 6.879, 17.227], [8.494, 1.334, 27.491], [1.494, 9.394, 27.54], [4.936, 10.41, 23.777], [0.174, 0.015, 19.76], [2.331, 5.212, 19.412], [10.241, 9.07, 25.727], [8.491, 9.392, 27.542], [4.991, 6.582, 27.492], [3.243, 5.289, 27.118], [10.239, 1.292, 25.531], [3.244, 0.039, 27.119], [1.489, 6.583, 27.485], [8.784, 3.45, 18.252], [1.488, 1.335, 27.489], [6.56, 1.099, 23.283], [10.098, 5.828, 23.56], [10.471, 10.158, 22.802], [6.742, 0.04, 27.118], [3.244, 3.82, 25.727], [8.49, 2.704, 26.016], [9.283, 2.132, 21.207], [6.738, 3.82, 25.729], [3.244, 1.293, 25.536], [4.992, 9.39, 27.545], [8.167, 3.736, 22.064], [6.736, 6.543, 25.536], [8.376, 2.331, 23.714], [6.739, 9.071, 25.726], [3.01, 9.811, 22.115], [10.242, 6.542, 25.532], [8.49, 7.955, 26.016], [6.74, 5.288, 27.12], [9.688, 1.649, 19.268], [8.239, 5.161, 23.595], [10.465, 1.939, 22.922], [6.11, 4.104, 16.321], [4.925, 9.001, 22.29], [1.495, 4.141, 27.542], [3.243, 6.543, 25.535], [4.995, 1.333, 27.494], [5.361, 1.829, 17.719], [8.493, 6.581, 27.486], [4.808, 3.705, 22.053], [6.537, 6.404, 23.351], [10.243, 3.818, 25.727], [4.992, 7.952, 26.017], [1.494, 2.704, 26.015], [10.243, 5.289, 27.115], [4.856, 7.743, 23.944], [3.212, 1.08, 23.305], [2.242, 8.253, 19.676], [4.991, 2.702, 26.019], [6.74, 1.294, 25.534], [6.434, 4.929, 21.939], [10.353, 9.446, 14.844], [10.388, 8.927, 17.367], [2.902, 4.065, 21.755], [8.81, 5.101, 18.787], [0.654, 0.858, 13.17], [7.98, 10.058, 23.373], [3.788, 10.445, 15.046], [9.031, 0.554, 17.579], [5.04, 2.813, 16.327], [4.554, 6.778, 19.045], [9.652, 1.434, 15.276], [7.455, 1.158, 19.286], [5.484, 1.36, 12.371], [4.51, 0.308, 13.606], [1.435, 0.454, 16.583], [6.034, 10.468, 21.499], [5.234, 1.932, 14.792], [7.962, 8.694, 18.394], [8.676, 9.014, 21.039], [9.186, 8.97, 22.608], [10.137, 5.924, 18.178], [5.443, 9.247, 13.214], [3.448, 7.051, 21.864], [1.584, 1.466, 21.618], [2.885, 6.76, 18.862], [2.05, 7.848, 23.907], [5.664, 10.016, 18.846], [4.666, 3.279, 19.931], [7.248, 10.158, 18.038], [10.414, 10.263, 16.323], [3.08, 6.47, 23.436], [6.391, 7.695, 21.925], [6.601, 2.427, 21.673], [4.554, 5.342, 23.616], [10.248, 3.971, 22.713]]}, "structure_after_r2SCAN": {"cell_angstrom": [10.5, 10.5, 33.0], "elements": "O Si O Si O O O Si O O Si Si O O Si Si O Si O Si O O O O O O Si O O Si Si O Si O O O O O O O O O Si O Si Si Si Si O O O O O O O O Si Si O O O O Si Si O O Si O O O O Si O O Hf O Hf O O O O O O O Hf Hf O Hf O O O O O O O O O O O Hf O Hf O O O Hf Hf O Hf O Hf O O O O Hf O O O O O Hf Hf Hf O Hf O Hf O O O O O Hf Hf O Hf Hf Hf O Hf O Hf O O O O O Tc O O O O Tc O O O O Tc O O O O O Tc O O O O Tc O O O Tc Tc Tc O O O O", "tags": "100110101110011100010110001110011100100000011001011110001000101100111110121121111111111222122111222222212111222122212121222111112221211222211122111111111111111111111111111111111111", "positions_angstrom": [[8.51, 0.526, 12.992], [8.084, 5.656, 6.878], [2.458, 1.23, 8.075], [1.723, 1.01, 12.215], [4.026, 6.12, 10.208], [4.621, 7.228, 5.783], [2.507, 3.186, 10.073], [8.967, 0.831, 7.463], [3.878, 7.294, 12.527], [5.624, 8.189, 10.706], [3.006, 3.559, 11.554], [7.81, 8.662, 7.08], [7.625, 8.585, 8.713], [8.266, 6.828, 10.783], [3.038, 6.414, 11.477], [6.572, 9.167, 9.828], [8.011, 5.58, 8.507], [2.859, 3.557, 6.045], [8.404, 7.239, 6.551], [8.024, 6.834, 12.396], [5.014, 1.647, 7.521], [8.502, 8.31, 12.862], [2.596, 4.121, 15.675], [6.356, 9.006, 6.448], [0.539, 3.223, 8.243], [4.599, 8.04, 8.247], [5.92, 2.589, 11.558], [9.272, 4.451, 10.621], [6.441, 6.794, 12.763], [5.016, 5.669, 6.197], [3.93, 6.607, 8.673], [7.39, 9.949, 10.974], [1.221, 7.401, 9.472], [2.546, 5.008, 12.068], [9.648, 1.973, 6.514], [4.716, 5.544, 7.775], [1.316, 0.74, 10.662], [10.43, 6.488, 9.231], [6.643, 5.344, 6.113], [5.637, 10.237, 9.036], [2.336, 6.854, 8.431], [2.965, 3.714, 7.657], [6.07, 1.26, 8.668], [7.211, 3.442, 11.97], [5.357, 7.868, 12.273], [10.417, 3.417, 6.724], [4.815, 8.59, 6.717], [8.573, 9.727, 12.059], [9.85, 0.458, 8.757], [9.891, 9.662, 11.148], [9.615, 2.928, 12.841], [2.251, 2.497, 12.484], [1.743, 7.224, 10.995], [3.967, 4.629, 5.45], [7.546, 1.38, 8.021], [0.984, 8.976, 9.322], [9.648, 1.495, 13.659], [3.644, 0.997, 6.932], [3.87, 9.921, 6.502], [9.304, 4.615, 6.494], [4.605, 3.514, 11.696], [1.226, 3.705, 5.742], [9.026, 5.824, 9.76], [8.714, 4.042, 12.116], [8.76, 9.914, 6.675], [3.258, 1.998, 5.686], [0.227, 10.251, 9.922], [0.136, 3.368, 18.858], [6.014, 2.155, 10.003], [8.671, 5.456, 12.956], [3.082, 10.59, 12.606], [2.073, 2.758, 8.609], [3.358, 2.32, 21.362], [2.513, 9.55, 25.356], [1.852, 3.436, 19.854], [2.596, 1.484, 19.15], [0.761, 8.436, 25.642], [7.753, 8.136, 23.496], [0.968, 5.872, 23.235], [0.903, 2.793, 23.582], [9.495, 7.987, 21.895], [6.82, 6.326, 17.542], [4.266, 3.033, 23.497], [7.972, 5.45, 20.002], [1.318, 10.761, 19.984], [4.716, 1.892, 19.617], [6.23, 11.329, 15.765], [9.512, 0.523, 26.744], [7.76, 4.62, 27.17], [4.259, 4.62, 27.178], [2.393, 7.58, 16.81], [7.763, 1.814, 27.119], [0.763, 9.874, 27.168], [4.22, 10.903, 23.39], [-0.479, 0.634, 19.37], [1.815, 5.901, 18.906], [9.51, 9.55, 25.355], [7.76, 9.872, 27.17], [4.26, 7.063, 27.121], [2.512, 5.77, 26.746], [9.508, 1.773, 25.16], [2.513, 0.519, 26.747], [0.758, 7.064, 27.113], [8.165, 3.904, 17.659], [0.757, 1.816, 27.117], [5.83, 1.612, 22.919], [9.342, 6.409, 23.162], [9.677, 10.717, 22.375], [6.011, 0.521, 26.747], [2.514, 4.3, 25.356], [7.759, 3.185, 25.644], [8.545, 2.672, 20.801], [6.007, 4.301, 25.357], [2.513, 1.773, 25.164], [4.262, 9.871, 27.174], [7.42, 4.277, 21.649], [6.006, 7.024, 25.165], [7.661, 2.802, 23.313], [6.008, 9.552, 25.354], [2.259, 10.343, 21.767], [9.511, 7.022, 25.16], [7.76, 8.436, 25.644], [6.01, 5.769, 26.748], [8.999, 2.258, 18.898], [7.512, 5.666, 23.212], [9.727, 2.507, 22.53], [5.288, 4.461, 15.32], [4.171, 9.484, 21.928], [0.764, 4.622, 27.17], [2.512, 7.024, 25.163], [4.264, 1.814, 27.123], [4.365, 2.664, 17.2], [7.762, 7.061, 27.114], [4.067, 4.263, 21.714], [5.823, 6.933, 22.99], [9.512, 4.298, 25.355], [4.261, 8.433, 25.646], [0.763, 3.184, 25.643], [9.512, 5.77, 26.744], [4.111, 8.228, 23.575], [2.485, 1.582, 22.957], [1.712, 8.877, 19.24], [4.26, 3.183, 25.647], [6.01, 1.775, 25.163], [5.693, 5.472, 21.578], [9.761, 9.496, 15.001], [9.72, 9.202, 17.6], [2.173, 4.67, 21.349], [8.132, 5.55, 18.229], [0.557, 0.747, 13.242], [7.16, 10.486, 22.943], [3.962, 10.168, 15.136], [8.456, 0.946, 17.315], [4.08, 3.344, 15.665], [4.102, 7.441, 18.915], [9.522, 1.612, 15.221], [6.714, 1.791, 18.778], [5.644, 1.295, 12.534], [4.53, 0.276, 13.709], [1.008, 0.416, 16.623], [5.199, 10.988, 21.044], [4.04, 2.045, 14.353], [6.979, 9.289, 17.505], [7.923, 9.653, 20.56], [8.425, 9.511, 22.13], [9.524, 6.363, 17.79], [5.422, 9.265, 13.142], [2.703, 7.594, 21.531], [0.852, 2.012, 21.224], [2.48, 7.423, 18.475], [1.26, 8.345, 23.537], [4.905, 10.798, 18.152], [3.961, 3.812, 19.595], [6.518, 10.902, 17.418], [9.917, 10.401, 16.412], [2.318, 6.96, 23.089], [5.722, 8.267, 21.609], [5.861, 2.942, 21.32], [3.802, 5.838, 23.252], [9.489, 4.534, 22.286]]}, "run_times": ["melt and quench of 2 cells with the learned potential PET-MAD, 64 runs (180 atoms): 2,883 to 8,793 s each on 4 vCPUs (AMD EPYC, Intel Xeon).", "r²SCAN relaxation, 114 runs (180 atoms): 167 to 1,161 s each on 16 vCPUs (AMD EPYC, Intel Xeon).", "HSE06 single point, 4 runs (180 atoms): 916 to 1,909 s each on 16 vCPUs (AMD EPYC, Intel Xeon).", "r²SCAN relaxation (180 atoms): 895 s on 16 vCPUs (AMD EPYC)."]}